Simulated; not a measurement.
{"formula": "SrPbMn2Cl8", "space_group": "I-4m2", "property": "magnetic ground state among collinear orders", "method": {"name": "r²SCAN+U+rVV10 (U = 1.7 eV on Mn)", "program": "dft", "known_error": "On oxides and halides with a U in our tests, it told rightly whether a magnet has a net moment or is an antiferromagnet in 158 of 184, missed measured ordered moments by 0.3 μB on average, and gave an order to 10 of 11 that really have none. Its competing phases and elements may have used any of our builds. Put on one zero, their energies agreed within 0.13 meV per atom in nine of ten, but about one magnetic run in fifty ended in another state."}, "notes": ["The moments are spins alone, and a site's is that within a sphere whose radius is about 0.4 of its atom's shortest bond.", "A label such as Mn1 counts that element's sites, in the structure's order.", "The values with spin–orbit coupling rest on a further run, with no atom moved and the spins started along c. All the others leave it out.", "In our tests on five chlorides and bromides, the gap in r²SCAN with a U was up to 1.5 eV too narrow.", "With spin–orbit coupling a gap in r²SCAN+U+rVV10 is usually too narrow, so it needn't be nearer the real one than the gap without."], "caution": "Some of these results are doubtful; see the notes after them.", "values": {"magnetic_order": "ferrimagnetic", "kind_of_order_is_decided_in_this_method": true, "net_moment_μB_per_formula_unit": 0.0, "site_moments_μB": {"Mn1": 4.32, "Mn2": -4.32, "Cl1": 0.03, "Cl2": -0.03}, "with_spin_orbit": {"sizes_of_spin_moments_μB": {"Mn": 4.32}}, "without_it_on_the_same_k_points": {"sizes_of_spin_moments_μB": {"Mn": 4.32}}, "list_of_orders": [{"order": "spins opposed in 1/4 of the Mn1–Mn2 pairs at 5.06 Å", "energy_meV_per_magnetic_atom": -1.0}, {"order": "spins opposed in 3/4 of the Mn1–Mn2 pairs at 5.06 Å", "energy_meV_per_magnetic_atom": -0.9}, {"order": "the ground state's order (spins opposed in all of the Mn1–Mn2 pairs at 5.06 Å)", "energy_meV_per_magnetic_atom": -0.9}, {"order": "spins opposed in half of the Mn1–Mn2 pairs at 5.06 Å", "energy_meV_per_magnetic_atom": -0.7}, {"order": "parallel spins", "energy_meV_per_magnetic_atom": 0}]}, "structure": {"cell": {"a": 9.207, "c": 8.392}, "sites": [["Sr", "2a", 0, 0, 0], ["Pb", "2c", 0, 0.5, 0.25], ["Mn", "2b", 0, 0, 0.5], ["Mn", "2d", 0, 0.5, 0.75], ["Cl", "8i", 0.1873, 0, 0.691], ["Cl", "8i", 0.3122, 0, 0.0597]], "relaxed_in": "r²SCAN+U+rVV10 (U = 1.7 eV on Mn)", "starting_structure": "a calculated one from the Alexandria database"}, "ground_state": {"method": "r²SCAN+U+rVV10", "program": "dft", "energy_above_hull_meV_per_atom": 85}, "notes_on_the_results": {"notes": ["By their coarse meshes of k-points, the list's energies can be several meV off.", "Its opposed Mn moments are equal, as in an antiferromagnet, and it counts as ferrimagnetic only because no symmetry relates their sites. Spins are opposed in all of the Mn1–Mn2 pairs at 5.06 Å.", "No state is clearly lower than this one, of those found from five collinear starts. The list's distances and energies, per Mn, are from rougher runs with fewer k-points, on the structure relaxed from parallel spins. With the full k-points, and relaxed only where that promised a gain, this state lies 0.9 meV per Mn below parallel spins. Relaxing this order promised next to no gain, so its structure is the one to which the parallel start relaxed."]}}